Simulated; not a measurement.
{"formula": "RuSi", "space_group": "P2_13", "property": "point defect", "of": {"defect": "In on Si's site"}, "method": {"name": "HSE06 supercell at one k-point, with the atoms relaxed from where r²SCAN left them after a search in PBEsol, and corrected for its size, with r²SCAN's changes of energy in a larger supercell of 160 atoms", "program": "VASP 6.6.1, with our DFT code for the band gap and the permittivities, our DFT code for the step to the valence-band top and the gap's change on relaxing, and pydefect 0.10.1 for the correction", "known_error": "Only two deep acceptors' levels were checked, which were 0.06 and 0.13 eV deeper than measured; those tests had no larger supercell and no relaxation in the hybrid. Any check of this hybrid's levels against measurement, here or in the notes, used r²SCAN's step from the supercell's highest filled level to the valence-band top. None was repeated with the hybrid's own step, which is used here. That step is calculated in our DFT code, and is taken to be the same in VASP."}, "notes": ["This method can miss carriers that trap themselves on low-spin Co in its oxides, so it may miss one on Ru here, and a shallow level may in truth be deep.", "Only the nearest neighbours are listed, so longer bonds may be left out.", "A shallow level's depth isn't the hybrid's own, since the model takes its mass and permittivity from the study in r²SCAN.", "The remaining notes are on the crystal's structure and ground state.", "In an intermetallic compound, boride, carbide or silicide of a transition metal, the gap in r²SCAN can be too wide as well as too narrow."], "caution": "Some of these results are doubtful; see the notes after them.", "structure": {"cell": {"a": 4.705}, "sites": [["Ru", "4a", 0.1207, 0.1207, 0.1207], ["Si", "4a", 0.4125, 0.4125, 0.4125]], "relaxed_in": "r²SCAN", "starting_structure": "a calculated one from the Materials Project"}, "values": {"host_band_gap_eV": 0.74, "stable_charges": [0, -1], "transition_levels": [{"charges": "0/-1", "above_valence_band_eV": 0.01, "below_conduction_band_eV": 0.73, "kind": "shallow acceptor"}]}, "ground_state": {"method": "r²SCAN", "program": "our DFT code", "energy_above_hull_meV_per_atom": 0, "magnetic_order": "none"}, "notes_on_the_results": {"notes": ["Charges from +1 to −1 were calculated, in a supercell of 72 atoms whose images lie 10.5 Å apart. There, at one mean-value k-point, away from Γ, VASP relaxed seven defect structures with PBEsol, and then, with r²SCAN, the best at each charge that the defect held. A relaxation stops, often at its first step in the second functional, once it is predicted to gain under 4 meV more in the first or 8 meV in the second, and that gain is counted. One that runs out of steps may have up to 50 meV left. The size correction (after Kumagai and Oba) uses a static permittivity of 46, from our DFT code's perturbation theory with r²SCAN. That functional gives this crystal a direct gap of only 0.40 eV, so the permittivity is a rough one, from a coarse k-mesh that avoids the points of high symmetry.", "VASP then relaxed the perfect cell and two of the defect's structures in HSE06, on the same lattice. The perfect cell's atoms moved by up to 0.02 Å, which gained 0.06 eV, and the defect's structures were given the same moves beforehand. The valence-band top is the perfect cell's highest level, moved by HSE06's own step from its k-point to the true top, and the gap of 0.7 eV is HSE06's by our DFT code. The step from the perfect cell's highest filled level to the valence-band top is 0.15 eV, by two HSE06 runs in our DFT code: the relaxed perfect supercell at its one k-point, and the crystal's own cell on a k-mesh, with its atoms given that part of the supercell's moves which keeps the crystal's symmetry. Having only one k-point shifts that level, usually downwards through the exact exchange, and counting the step from it cancels that error.", "With r²SCAN, VASP also relaxed the states that are stable or nearly so in a larger supercell, of 160 atoms whose images lie 14.1 Å apart, and corrected them likewise. That changed their energies by −0.01 eV at −1. HSE06 wasn't run in that cell, and its energies at those charges are given the same changes.", "As the Fermi level rises through the gap, the defect's charge goes from 0 to −1. (0/−1) is shallow: no deeper state of its hole was found, and a hydrogen-like model with a calculated band mass of 1.5 free-electron masses binds it by roughly 0.01 eV. No positive state was found to be stable in the gap.", "Counting from the valence-band top, the study from r²SCAN's energies, in the same gap, has (0/−1) shallow, about 0.01 eV from the valence-band top by a hydrogen-like model.", "At a charge of −1, it has 7 Ru at 2.53 to 2.73 Å and 6 Si at 2.91 to 2.95 Å, where Si had 7 Ru at 2.37 to 2.71 Å and 6 Si at 2.93 Å.", "In HSE06 some of the charge is in a band at a charge of 0, so that state is left out.", "The defect's own relaxation in HSE06 gained 0.01 eV at −1.", "These further numbers aren't settled. A state at a charge of 0 isn't counted, since some of the charge is in a band. If it is counted, then by HSE06's own states, at 0 and −1, (0/−1) lies 0.06 eV above the valence-band top. The energy of so spread a hole depends on the cell. At its one k-point, the perfect crystal's highest filled level lies 0.15 eV below the valence-band top, and the hole gains up to 0.14 eV by exchange with itself."]}, "run_times": {"this_property": ["Our DFT code, r²SCAN single point (8 atoms, 5×5×5 k-mesh): 2 s on 4 vCPUs (AMD EPYC).", "Our DFT code, HSE06 single point with band energies, 3 runs (8 atoms, 128 k-points): from 31 s (bands at 3 k-points) to 77 s (bands at 10 k-points) on 16 vCPUs (AMD EPYC), summing to 3.0 min.", "Our DFT code, r²SCAN single point with band energies (8 atoms, 250 k-points, bands at 4 k-points): 3 s on 4 vCPUs (AMD EPYC).", "Our DFT code, r²SCAN DFPT permittivity and Born charges with their ground state (8 atoms, 5×5×5 k-mesh): 69 s on 4 vCPUs (AMD EPYC).", "Our DFT code, r²SCAN DFPT Γ-point phonons with their ground state (8 atoms, 5×5×5 k-mesh): 4.8 min on 4 vCPUs (AMD EPYC).", "pydefect, finite-size charge corrections, 8 runs: 2 s each on 4 vCPUs (AMD EPYC), summing to 16 s.", "Our DFT code, HSE06 single point of the perfect supercell for the step to the valence-band top (72 atoms, 1 k-point): 27 s on 16 vCPUs (Intel Xeon).", "Our DFT code, HSE06 single point with band edges, on the relaxed atoms, for the step to the valence-band top (8 atoms, 216 k-points): 13 s on 16 vCPUs (Intel Xeon).", "Our DFT code, HSE06 single point with band edges for the step to the valence-band top (8 atoms, 216 k-points): 58 s on 16 vCPUs (Intel Xeon).", "Its runs, timed or not, include those on the perfect crystal, and the semilocal search for the defect's structures."]}}